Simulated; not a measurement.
{"formula": "C17H14ClCuN5O2", "space_group": "P-1", "property": "Bader charges", "method": {"name": "r²SCAN+rVV10, with Bader's analysis of the density", "program": "our DFT code", "known_error": "In our tests on over 100 crystals, our DFT code's and VASP's mean charges of an element differed by 0.01 e in the median, and by about 0.3 e at most, in perchlorates, where our DFT code's match a calculation with all the electrons."}, "notes": ["Sites are numbered by element in the order of the structure's list, and are given only where an element's atoms differ by 0.05 e or more.", "A Bader charge is not an oxidation state: in a salt it's usually smaller, and in an alloy it also counts how the atoms share the space.", "Our own script averages the atoms' charges, and gives any maximum of the density on a bond between two like atoms of a non-metal or metalloid to those atoms.", "The remaining notes are on the crystal's structure and ground state.", "r²SCAN binds monovalent Cu in halides too weakly against divalent Cu and the metal, by 0.3 to 0.5 eV for each Cu atom in our tests against measurement. So it makes the real CuCl, CuBr and CuI unstable, and halides with less Cu too stable.", "Without a U, the gap in r²SCAN+rVV10 of a compound with moments on an open d shell can be several times too narrow.", "r²SCAN+rVV10 can choose the wrong magnetic order, or give one to a crystal that really has none."], "caution": "The crystal's structure or ground state is in some doubt; see the notes after the results.", "values": {"mean_charges_e": {"Cu": 1.13, "C": 0.36, "O": -1.23, "N": -1.34, "H": 0.18, "Cl": -0.64}, "charges_of_unlike_sites_e": {"C1": 0.57, "C2": 0.0, "C3": -0.03, "C4": 0.89, "C5": 0.51, "C6": 0.0, "C7": 0.5, "C8": 0.51, "C9": 0.25, "C10": 0.56, "C11": -0.04, "C12": 0.91, "C13": 1.55, "C14": 0.0, "C15": -0.02, "C16": -0.02, "C17": -0.02, "O1": -1.2, "O2": -1.27, "N1": -1.38, "N2": -1.33, "N3": -1.32, "N4": -1.34, "N5": -1.35, "H1": 0.1, "H2": 0.13, "H3": 0.01, "H4": 0.02, "H5": 0.11, "H6": 0.46, "H7": 0.12, "H8": 0.5, "H9": 0.02, "H10": 0.09, "H11": 0.63, "H12": 0.1, "H13": 0.15, "H14": 0.12}, "mean_basin_volumes_Å3": {"Cu": 10.7, "C": 9.4, "O": 16.9, "N": 16.3, "H": 5.6, "Cl": 31.7}}, "structure": {"cell": {"a": 7.267, "b": 9.877, "c": 11.961, "alpha": 108.62, "beta": 90.44, "gamma": 100.32}, "sites": [["Cu", "2i", 0.0831, 0.1656, 0.3041], ["C", "2i", 0.0265, 0.8423, 0.2572], ["C", "2i", 0.0482, 0.7195, 0.2865], ["C", "2i", 0.1407, 0.7367, 0.3925], ["C", "2i", 0.1767, 0.9269, 0.9196], ["C", "2i", 0.1882, 0.9943, 0.4318], ["C", "2i", 0.2146, 0.8774, 0.4691], ["C", "2i", 0.2238, 0.3842, 0.0449], ["C", "2i", 0.262, 0.1398, 0.5034], ["C", "2i", 0.2775, 0.9192, 0.015], ["C", "2i", 0.2988, 0.3838, 0.5254], ["C", "2i", 0.315, 0.908, 0.5801], ["C", "2i", 0.3231, 0.0427, 0.1147], ["C", "2i", 0.3355, 0.7836, 0.0123], ["C", "2i", 0.3638, 0.1674, 0.6115], ["C", "2i", 0.3878, 0.0473, 0.6484], ["C", "2i", 0.4053, 0.4217, 0.6328], ["C", "2i", 0.4383, 0.3139, 0.6761], ["O", "2i", 0.3017, 0.3847, 0.9363], ["O", "2i", 0.4334, 0.7804, 0.0975], ["N", "2i", 0.0938, 0.9236, 0.8346], ["N", "2i", 0.0946, 0.9759, 0.3284], ["N", "2i", 0.2305, 0.2465, 0.4618], ["N", "2i", 0.2796, 0.665, 0.9176], ["N", "2i", 0.3525, 0.1462, 0.1988], ["H", "2i", 0.0117, 0.3875, 0.7737], ["H", "2i", 0.0506, 0.168, 0.8239], ["H", "2i", 0.1378, 0.278, 0.0376], ["H", "2i", 0.1345, 0.4656, 0.0679], ["H", "2i", 0.1544, 0.6425, 0.4173], ["H", "2i", 0.199, 0.6665, 0.8485], ["H", "2i", 0.2656, 0.4653, 0.49], ["H", "2i", 0.3076, 0.5679, 0.9194], ["H", "2i", 0.3323, 0.4109, 0.1167], ["H", "2i", 0.3331, 0.8176, 0.6096], ["H", "2i", 0.4038, 0.3291, 0.9254], ["H", "2i", 0.459, 0.5358, 0.6807], ["H", "2i", 0.4638, 0.0704, 0.7329], ["H", "2i", 0.4792, 0.6608, 0.2415], ["Cl", "2i", -0.0047, 0.6197, 0.6806]], "relaxed_in": "r²SCAN+rVV10", "starting_structure": "a measured one from the Crystallography Open Database"}, "ground_state": {"method": "r²SCAN+rVV10", "program": "our DFT code", "energy_above_hull_meV_per_atom": 237, "magnetic_order": "ferromagnetic", "kind_of_order_is_decided_in_this_method": false}, "notes_on_the_results": {"notes": ["The remaining notes are on the crystal's structure and ground state.", "The magnetic order is undecided, since the lowest states are too close to rank with confidence."]}, "run_times": {"this_property": ["Our DFT code, r²SCAN+rVV10 single point with Bader charges (80 atoms, 64 k-points, spin-polarised): 5.5 min on 16 vCPUs (Intel Xeon)."]}}